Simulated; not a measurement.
{"formula": "Ca2Ru2O7", "space_group": "Fd-3m", "property": "a calculation that gave no result", "of": {"calculation": "the dielectric response"}, "method": {"name": "the dielectric response, for the crystal as relaxed in r²SCAN", "program": "dft"}, "notes": ["Perturbation theory here doesn't take r²SCAN with spin. So this calculation moves atoms for the vibrations and the Born charges, and takes the electronic permittivity from HSE06, or failing that from PBEsol. It also repeats the whole in PBEsol, for comparison. But where the gap on the k-mesh is under 0.3 eV, it first relaxes the crystal again, with a U or in PBEsol, and in PBEsol perturbation theory gives everything.", "The remaining notes are on the crystal's structure and ground state.", "A real form can lie above another if it is made at high pressure or temperature. DFT can also misrank two forms, as r²SCAN puts rutile above anatase, and hcp Co above bcc.", "r²SCAN can choose the wrong magnetic order, or give one to a crystal that really has none."], "caution": "The crystal's structure or ground state is in some doubt; see the notes after the results.", "structure": {"origin_choice": 2, "cell": {"a": 10.196}, "sites": [["Ca", "16c", 0, 0, 0], ["Ru", "16d", 0.5, 0.5, 0.5], ["O", "8a", 0.125, 0.125, 0.125], ["O", "48f", 0.4311, 0.125, 0.125]], "relaxed_in": "r²SCAN", "starting_structure": "a calculated one from the Materials Project"}, "ground_state": {"method": "r²SCAN", "program": "dft", "energy_above_hull_meV_per_atom": 9, "magnetic_order": "antiferromagnetic"}, "notes_on_the_results": {"notes": ["In r²SCAN the gap is under 0.3 eV, so the crystal was relaxed again in PBEsol+U, with a U of 3.5 eV on Ru. Its cell is then 0.8% smaller, and its gap on the k-mesh is 0.08 eV. This cell's response would need more memory than we allow.", "The remaining notes are on the crystal's structure and ground state.", "The crystal lies 9 meV per atom above another structure of this formula, one built by analogy with a form of Ca₂Os₂O₇, in space group Ima2.", "In its magnetic order, a distortion shifts atoms by up to 0.05 Å, which is averaged out in the structure that is given.", "Without a U, the gap in r²SCAN of a compound with moments on an open d shell can be several times too narrow.", "The ground state leaves out spin–orbit coupling, which is strong on Ru, and can change or remove the moments, and with them the order and any gap."]}, "run_times": {"this_calculation": ["PBEsol+U single point, 6 runs (44 atoms, 36 k-points, spin-polarised): 89 s to 5.9 min each on 4 vCPUs, summing to 22 min.", "PBEsol+U single point (44 atoms, 245 k-points, spin-polarised): 65 s on 16 vCPUs (AMD EPYC).", "PBEsol+U search for the lowest filling of the orbitals (44 atoms, 4 k-points, spin-polarised, light settings): 25 s on 4 vCPUs (Intel Xeon).", "PBEsol+U relaxation, 2 runs (44 atoms, spin-polarised): 79 s (72 k-points, 2 steps) and 3.8 min (36 k-points, 5 steps) on 16 vCPUs.", "PBEsol+U single point with band energies, 2 runs (44 atoms, 245 k-points, spin-polarised): 79 s (bands at 3 k-points) and 7.9 min (bands at 66 k-points) on 16 vCPUs (AMD EPYC).", "PBEsol+U DFPT Γ-point phonons, permittivity and Born charges with their ground state (44 atoms, 72 k-points, 96-point k-mesh for the field's response in a reduced basis, spin-polarised): 73 min on 32 vCPUs (AMD EPYC).", "PBEsol+U DFPT permittivity and Born charges with their ground state, out of memory (44 atoms, 294 k-points, spin-polarised): 34 s on 32 vCPUs (AMD EPYC).", "Together these used 45 vCPU-hours."]}}